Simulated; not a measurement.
{"formula": "Mg6IrBi2", "space_group": "Immm", "property": "optical response and colour of a metal", "method": {"name": "r²SCAN+rVV10", "program": "dft", "known_error": "In our tests on 21 metals, its reflectance near 633 nm missed the measured one by 4 percentage points in the median, but by 19 to 28 in copper, TiN and AuAl₂, and in an earlier test by 38 in VN."}, "notes": ["The spectrum is that of independent particles, without local fields or spin–orbit coupling. The free electrons' damping isn't calculated, but taken as 0.1 eV. The transitions between bands are smeared by 0.1 eV, and their lifetimes, which would smooth peaks and dips, are left out.", "A reflectance is a flat surface's at normal incidence, and the colour is that of its mirror reflection in daylight. They and ε are means over polarisations. The film is free-standing and has that mean ε, and the sunlight is AM1.5G. The sphere is far smaller than the wavelength, and a value for a range is a mean over photon energy. The dip is the lowest clear local minimum from 390 to 750 nm, and its place is only rough.", "The lowest plasmon is taken as the first energy at which ε₁ rises through zero with an ε₂ under 2, or under 5 if that zero is sharp. The strongest peak of energy loss can lie far higher. Over 8 eV ε₁ often grazes zero, so the plasmon can be many eV wide, and another zero could have counted. Its energy hasn't been tested against measurement."], "caution": "The crystal's structure or ground state is in some doubt; see the notes after the results.", "structure": {"cell": {"a": 4.599, "b": 6.968, "c": 14.02}, "sites": [["Mg", "4g", 0, 0.2047, 0], ["Mg", "8l", 0, 0.2671, 0.3558], ["Ir", "2b", 0, 0.5, 0.5], ["Bi", "4j", 0.5, 0, 0.3253]], "relaxed_in": "r²SCAN+rVV10", "starting_structure": "a calculated one from the Alexandria database"}, "values": {"unscreened_plasma_energy_of_free_electrons_eV": 3.13, "least_unscreened_plasma_energy_over_polarisations_eV": 2.79, "polarisation_of_plasmon_and_onset": "along b", "lowest_plasmon_eV": 12.57, "interband_onset_eV": null, "reflectance_percent": {"450 nm": 52, "550 nm": 40, "633 nm": 30, "650 nm": 29}, "permittivity_at_633_nm": {"ε1": 7.7, "ε2": 6.2}, "dip_in_reflectance": {"wavelength_nm": 660, "reflectance_percent": 29}, "interband_ε2": {"0.5 eV": 46, "0.75 eV": 20, "1 eV": 10, "1.25 eV": 12, "1.5 eV": 12, "2 eV": 6.4, "3 eV": 15, "5 eV": 6.4}, "colour_CIELAB": {"L*": 69, "a*": -5, "b*": -14, "C*": 15}, "sunlight_absorbed_by_an_opaque_piece_percent": 54, "daylight_through_a_10_nm_film_percent": 35, "width_of_hyperbolic_range_eV": 0.0, "absorption_of_a_small_sphere_in_water_um2_per_um3": {"400 to 700 nm": 11, "700 to 1350 nm": 10}, "mean_interband_ε2_from_800_to_2500_nm": 17}, "ground_state": {"method": "r²SCAN+rVV10", "program": "dft", "energy_above_hull_meV_per_atom": 60, "magnetic_order": "none"}, "notes_on_the_results": {"notes": ["The free electrons' plasma energy is 3.13 eV (3.2 along a, 3.3 along b and 2.8 along c). The plasmon is given for light polarised along b, where the crystal conducts best. That polarisation's ε₁ first rises through zero at 0.99 eV, but with an ε₂ of 6.3 that is too damped to count as a plasmon. The lowest zero that is sharp, or has little loss, is the plasmon at 12.57 eV.", "Up to 8 eV, the mean ε₂ of the transitions between bands has local peaks of 13 at 1.4 eV and 20 at 2.6 eV. For light polarised along b, the ε₂ of the transitions between bands is already over 1 at 0.3 eV, the lowest energy that is looked at, so no onset is given. A clear window, in which it stays under 1 just above the plasmon, is looked for only where the plasmon lies under 5 eV.", "At 633 nm, depending on the polarisation, it reflects 25% along a, 35% along b and 28% along c, a contrast of 10 points.", "Between 0.5 and 5 eV, a small sphere of it in water absorbs with its most prominent peak at 1.70 eV, where its cross-section for each volume is 14 μm² per μm³ and ε is −0.75 + 9.1i for the polarisation that absorbs most. By 5 eV that cross-section has risen further, to 82. The sphere's plasmon needs ε₁ near −3.5 and a small ε₂.", "From 3.33 eV to 4.03 eV, ε₁ is negative for one polarisation and positive for another, and that is the widest of several such stretches. But to count as hyperbolic it has to be larger in size than ε₂ in both, and no such range is 0.05 eV wide. Within that stretch it comes nearest at 3.46 eV, where ε is −2.4 + 14i along a, 1.9 + 10i along b and −0.62 + 7.7i along c.", "The remaining notes are on the crystal's structure and ground state.", "Another structure of this formula, one from Alexandria in space group P-62m, lies 27 meV per atom below the crystal."]}, "run_times": {"this_property": ["r²SCAN+rVV10 single point with independent-particle optics (9 atoms, 320 k-points, 160-point k-mesh for the optics, 123 bands, k·p interpolation between the k-points): 1.8 min on 4 vCPUs (Intel Xeon)."]}}